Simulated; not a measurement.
{"material": "AlN with Mg on 8.33% of the cation sites and Hf on 8.33% of the cation sites, as a (0001) film at 0% biaxial strain", "wanted": "its permittivity, stiffness and piezoelectric constants", "series": ["AlN with 4 Mg on cation sites and 4 X on cation sites, in a cell of 48 formula units, as a film at 0% strain: the element X changes", "AlN with 4 X on cation sites and 4 Hf on cation sites, in a cell of 48 formula units, as a film at 0% strain: the element X changes", "AlN with n Mg on cation sites and n Hf on cation sites, in a cell of 48 formula units, as a film at 0% strain: the number n changes", "AlN with 4 Mg on cation sites and 4 Hf on cation sites, in a cell of 48 formula units, as a film: the strain changes"], "method": "Plane-wave PAW DFT in our DFT code, at 0 K, in a neutral periodic cell of 48 formula units, Al40Mg4Hf4N48, with a smooth cutoff centred at 570 eV (510 in HSE06). Structures were searched with the learned potential PET-MAD, and relaxed on the forces of r²SCAN+rVV10. The cations are in one fixed quasi-random arrangement. The film is a bulk cell with no surfaces, whose plane is held at this strain from the same composition's stress-free wurtzite phase (positive is tensile). Its height is free. Values in r²SCAN, PBEsol and LDA are each relaxed again in that functional, on its own lattice. Gaps are between the last filled and the first empty level on four k-points that include Γ, after a search for lower electronic states, and HSE06's are on the r²SCAN+rVV10 structures. Optical permittivities and Born charges are by perturbation theory, on k-points that our DFT code refines. The ions' harmonic response, the stiffness and the Berry phases are by finite differences on the k-point (¼, ¼, ¼).", "definitions": "Permittivities are relative and at fixed strain, stiffnesses are at fixed field, and piezoelectric constants are the proper ones. All are those of one domain, with no part from moving walls, hopping defects or a change of phase. Axis 3 is c, from a cation to the anion that it bonds along c, and the tensors are averaged about it. d33f = e33/C33 and e31f = e31 − e33·C13/C33 are a clamped film's, kt² = e33²/(e33² + ε₀·ε33·C33), and the sound speed is the longitudinal one at open circuit. Stiffnesses are the slopes of the stress in the strained state, and C13 is that of σ3. The effective polar frequency is that at which one vibration with all the Born charges' strength would give the ions' part of the permittivity. The shifts are means along axis 3, for a field or a strain along it, and linearity is tested only there. Coordinations are Hoppe's effective ones.", "known_errors": ["Mean errors of r²SCAN+rVV10 against measurements at room temperature, with marks that were set beforehand: undoped wurtzites' stiffness, 5% on 15 values (mark 10%); undoped wurtzites' piezoelectric constants, 17% on 6 values (mark 20%); undoped wurtzites' static permittivity, 8% on 5 values (mark 15%); AlScN's stiffness, 5% on 14 values (mark 10%) and 8% on 6 changes with doping (mark 50%); AlScN's piezoelectric constants e, 10% on 11 values (mark 20%) and 22% on 2 changes with doping (mark 50%); AlScN's piezoelectric constants d, 13% on 7 values (mark 30%); d33 in wurtzite alloys other than AlScN, 57% on 4 values (mark 30%), which misses; their gain in d33, 37% on 6 changes with doping (mark 50%); AlN alloys' coupling, 36% on 7 values (mark 30%) and 65% on 2 changes with doping (mark 50%), which misses; AlN alloys' sound speed, 6% on 5 values (mark 7%) and 20% on 3 changes with doping (mark 50%); AlN alloys' static permittivity, 19% on 8 values (mark 20%); wurtzites' optical permittivity, 12% on 11 values (mark 10%) and 37% on 5 changes with doping (mark 50%), which misses.", "For AlN and its alloys alone, the sizes were off by these amounts: static permittivity −35 to +15% (9 values); constants e −13 to +24% (14 values); constants d −22 to +28% (9 values); coupling −4 to +94% (7 values); stiffness −16 to +14% (19 values); optical permittivity −6 to −3% (3 values).", "Most alloys' measured values are films' or resonators', and laboratories differ by up to about half, so that error may not all be the method's. Strained films, GaN's piezoelectric constants and hosts other than AlN, GaN and ZnO weren't checked against measurements.", "Against denser k-meshes, in three alloys, the semilocal permittivities, stiffnesses and e33 moved by 0.2% at most, and the shears' e by under 2%.", "In 8 polar cells VASP, along our DFT code's patterns of shifts, differed on average by 12.6% in the ions' part of ε33, 1.2% in e33 and 0.3% in C33.", "In 12 nitride alloys, the standard deviation between two or three quasi-random arrangements was 0 to 8% in e33, 1 to 12% in d33f and 0 to 5% in ε33."], "phases": {"wurtzite": {"static_permittivity_33": {"r²SCAN+rVV10": 10.76, "r²SCAN": 10.79, "PBEsol": 11.57, "LDA": 11.28}, "static_permittivity_11": {"r²SCAN+rVV10": 8.32, "r²SCAN": 8.34, "PBEsol": 8.86, "LDA": 8.66}, "optical_permittivity_33": {"r²SCAN+rVV10": 4.74, "r²SCAN": 4.72, "PBEsol": 5.19, "LDA": 5.1}, "optical_permittivity_11": {"r²SCAN+rVV10": 4.49, "r²SCAN": 4.47, "PBEsol": 4.88, "LDA": 4.8}, "e33_C_per_m2": {"r²SCAN+rVV10": 1.91, "r²SCAN": 1.85, "PBEsol": 2.0, "LDA": 2.08}, "e31_C_per_m2": {"r²SCAN+rVV10": -0.67, "r²SCAN": -0.64, "PBEsol": -0.7, "LDA": -0.73}, "e15_C_per_m2": {"r²SCAN+rVV10": -0.31, "r²SCAN": -0.29, "PBEsol": -0.33, "LDA": -0.35}, "d33f_pm_per_V": {"r²SCAN+rVV10": 6.26, "r²SCAN": 6.07, "PBEsol": 7.17, "LDA": 7.15}, "e31f_C_per_m2": {"r²SCAN+rVV10": -1.4, "r²SCAN": -1.33, "PBEsol": -1.52, "LDA": -1.6}, "thickness_coupling_kt2_percent": {"r²SCAN+rVV10": 11.1, "r²SCAN": 10.5, "PBEsol": 12.3, "LDA": 12.9}, "C33_GPa": {"r²SCAN+rVV10": 305, "r²SCAN": 305, "PBEsol": 278, "LDA": 290}, "C11_GPa": {"r²SCAN+rVV10": 358, "r²SCAN": 356, "PBEsol": 333, "LDA": 349}, "C12_GPa": {"r²SCAN+rVV10": 142, "r²SCAN": 139, "PBEsol": 138, "LDA": 146}, "C13_GPa": {"r²SCAN+rVV10": 117, "r²SCAN": 114, "PBEsol": 115, "LDA": 122}, "C44_GPa": {"r²SCAN+rVV10": 110, "r²SCAN": 110, "PBEsol": 100, "LDA": 104}, "sound_speed_along_c_km_per_s": {"r²SCAN+rVV10": 9.17, "r²SCAN": 9.17, "PBEsol": 8.85, "LDA": 8.97}, "gap_eV": {"r²SCAN+rVV10": 3.16, "r²SCAN": 3.18, "PBEsol": 2.71, "LDA": 2.7, "HSE06": 3.95}, "lattice_constants_A": {"r²SCAN+rVV10": [3.171, 4.999], "r²SCAN": [3.175, 5.007], "PBEsol": [3.18, 5.004], "LDA": [3.155, 4.961]}, "what_explains_them_in_r²SCAN+rVV10": {"c_over_a": 1.576, "mean_u": 0.3864, "least_and_most_buckling_of_a_column_A": [0.34, 0.64], "volume_per_cation_site_A3": 21.77, "density_g_per_cm3": 4.073, "by_element": {"Al": {"coordination": 4.0, "bond_A": 1.896, "bader_charge_e": 2.5, "born_charge_11_33_e": [2.56, 2.72], "shift_against_N_pm_per_MV_per_cm": 0.24, "shift_against_N_pm_per_percent_of_strain": 0.97}, "Mg": {"coordination": 4.0, "bond_A": 2.053, "bader_charge_e": 1.69, "born_charge_11_33_e": [1.83, 2.05], "shift_against_N_pm_per_MV_per_cm": 0.29, "shift_against_N_pm_per_percent_of_strain": 1.44}, "Hf": {"coordination": 4.0, "bond_A": 2.038, "bader_charge_e": 2.33, "born_charge_11_33_e": [3.51, 4.02], "shift_against_N_pm_per_MV_per_cm": 0.39, "shift_against_N_pm_per_percent_of_strain": 2.16}, "N": {"coordination": 3.9, "bond_A": 1.914, "bader_charge_e": -2.42, "born_charge_11_33_e": [-2.58, -2.78]}}, "mean_stress_in_the_plane_GPa": 0.0, "effective_polar_frequency_11_33_per_cm": [644, 551], "ions'_part_of_the_permittivity_33": {"linear": 6.02, "between fields of ±1 MV/cm": 6.02}, "with_the_ions_clamped": {"e33_C_per_m2": -0.43, "C33_GPa": 432}, "ions'_part_of_e33_C_per_m2": {"linear": 2.34, "between strains of ±0.5%": 2.34}}}}, "changes": {"from": "AlN with Mg on 8.33% of the cation sites and Hf on 8.33% of the cation sites, stress-free", "the wurtzite phase's static permittivity along c": {"r²SCAN+rVV10": 0.0, "r²SCAN": 0.0, "PBEsol": 0.0, "LDA": 0.0, "methods_agree_on_the_sign": "too close to tell"}, "the wurtzite phase's e33, in C/m²": {"r²SCAN+rVV10": 0.0, "r²SCAN": 0.0, "PBEsol": 0.01, "LDA": 0.01, "methods_agree_on_the_sign": "too close to tell"}, "the wurtzite phase's d33 with its plane clamped, in pm/V": {"r²SCAN+rVV10": 0.0, "r²SCAN": 0.01, "PBEsol": 0.01, "LDA": 0.01, "methods_agree_on_the_sign": "too close to tell"}, "the wurtzite phase's thickness coupling kt², in %": {"r²SCAN+rVV10": 0.0, "r²SCAN": 0.0, "PBEsol": 0.1, "LDA": 0.0, "methods_agree_on_the_sign": "too close to tell"}, "the wurtzite phase's C33, in GPa": {"r²SCAN+rVV10": 0, "r²SCAN": 0, "PBEsol": 0, "LDA": 0, "methods_agree_on_the_sign": "too close to tell"}}, "r²SCAN+rVV10_structure_of_the_wurtzite_phase": {"cell_A": [[9.513, 0.0, 0.0], [0.0, 10.985, 0.0], [0.0, 0.0, 9.998]], "fractional_positions": {"Al": "0.9996 0.9997 0.9984; 0.1658 0.2465 0.9980; 0.0018 0.1615 0.2510; 0.1639 0.4076 0.2490; 0.9988 0.9988 0.5020; 0.1636 0.2452 0.5023; 0.9996 0.1655 0.7500; 0.1641 0.4120 0.7522; 0.0055 0.5026 0.9943; 0.1598 0.7558 0.9954; 0.0019 0.6725 0.2544; 0.1624 0.9249 0.2521; 0.9966 0.5006 0.5081; 0.1605 0.7584 0.5054; 0.0002 0.6685 0.7495; 0.1652 0.9200 0.7508; 0.3325 0.0001 0.9973; 0.5013 0.2485 0.9992; 0.3319 0.1678 0.2497; 0.5010 0.4028 0.2484; 0.5024 0.2428 0.5023; 0.3342 0.1627 0.7505; 0.3325 0.4921 0.0010; 0.4996 0.7558 0.9906; 0.5017 0.9293 0.2547; 0.5032 0.7585 0.5098; 0.4983 0.9196 0.7509; 0.8325 0.2455 0.9932; 0.6662 0.1592 0.2524; 0.6692 0.9981 0.5024; 0.8334 0.2453 0.5058; 0.6651 0.1654 0.7502; 0.8351 0.4163 0.7546; 0.6625 0.4986 0.9901; 0.8394 0.7534 0.9934; 0.8361 0.9236 0.2527; 0.6721 0.4986 0.5123; 0.8368 0.7529 0.5075; 0.6701 0.6696 0.7515; 0.8358 0.9179 0.7513", "Mg": "0.3321 0.0025 0.4990; 0.5011 0.4101 0.7517; 0.3308 0.6695 0.7570; 0.6673 0.0003 0.9959", "Hf": "0.3277 0.6707 0.2276; 0.3322 0.4966 0.4946; 0.8376 0.4127 0.2427; 0.6689 0.6733 0.2467", "N": "0.9991 0.0025 0.1898; 0.1620 0.2472 0.1892; 0.9975 0.1651 0.4415; 0.1488 0.4107 0.4379; 0.9989 0.0028 0.6912; 0.1648 0.2479 0.6927; 0.9999 0.1661 0.9403; 0.1661 0.4137 0.9437; 0.0138 0.5088 0.1875; 0.1511 0.7623 0.1876; 0.9987 0.6641 0.4436; 0.1532 0.9143 0.4368; 0.0001 0.4993 0.6969; 0.1547 0.7573 0.6917; 0.0012 0.6654 0.9400; 0.1650 0.9188 0.9432; 0.3313 0.0023 0.1936; 0.5030 0.2424 0.1918; 0.3316 0.1832 0.4356; 0.5178 0.4111 0.4399; 0.3304 0.9990 0.7027; 0.4994 0.2355 0.6871; 0.3327 0.1680 0.9441; 0.4975 0.4158 0.9563; 0.3329 0.4835 0.2023; 0.5018 0.7680 0.1839; 0.3332 0.6794 0.4395; 0.5119 0.9134 0.4402; 0.3209 0.4943 0.6904; 0.5109 0.7543 0.6951; 0.3297 0.6633 0.9767; 0.4885 0.9136 0.9380; 0.6699 0.9989 0.2020; 0.8343 0.2373 0.1875; 0.6706 0.1651 0.4428; 0.8343 0.4152 0.4476; 0.6700 0.9995 0.6939; 0.8344 0.2515 0.6944; 0.6664 0.1786 0.9366; 0.8365 0.4177 0.9515; 0.6565 0.4961 0.1856; 0.8457 0.7571 0.1880; 0.6688 0.6650 0.4504; 0.8350 0.9146 0.4437; 0.6791 0.5054 0.6977; 0.8352 0.7508 0.6948; 0.6683 0.6678 0.9488; 0.8460 0.9119 0.9376"}}, "run_times": ["one phase's search with PET-MAD, and its r²SCAN+rVV10 relaxations in our DFT code, 2 runs (96 atoms): 154 to 206 s each on 8 vCPUs (AMD EPYC).", "one phase's r²SCAN+rVV10 relaxations in our DFT code as a clamped film, with starts and steps from PET-MAD (96 atoms): 226 s on 8 vCPUs (Intel Xeon).", "r²SCAN+rVV10 relaxations and responses to fields and strains, for 1 phase, in our DFT code (96 atoms): 913 s on 16 vCPUs (Intel Xeon).", "the phases relaxed again in r²SCAN, in our DFT code, with steps from PET-MAD (96 atoms): 154 s on 8 vCPUs (Intel Xeon).", "r²SCAN relaxations and responses to fields and strains, for 1 phase, in our DFT code (96 atoms): 779 s on 16 vCPUs (Intel Xeon).", "the phases relaxed again in PBEsol, in our DFT code, with steps from PET-MAD (96 atoms): 68 s on 8 vCPUs (Intel Xeon).", "PBEsol relaxations and responses to fields and strains, for 1 phase, in our DFT code (96 atoms): 1,002 s on 16 vCPUs (Intel Xeon).", "the phases relaxed again in LDA, in our DFT code, with steps from PET-MAD (96 atoms): 135 s on 8 vCPUs (Intel Xeon).", "LDA relaxations and responses to fields and strains, for 1 phase, in our DFT code (96 atoms): 1,563 s on 16 vCPUs (Intel Xeon).", "HSE06 single points in our DFT code, with a search for lower electronic states (96 atoms): 536 s on 16 vCPUs (Intel Xeon)."]}